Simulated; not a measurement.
{"formula": "Nb2O(PO4)2", "space_group": "Cmce", "property": "altermagnetism and spin splitting", "method": {"name": "r²SCAN", "program": "dft", "known_error": "Its classing of a given order agreed with a second analysis for all 137 antiferromagnets in our tests, so it is as sure as the calculated order and structure."}, "notes": ["In the calculated order, spins are opposed in all of the Nb–Nb pairs at 3.63 Å and in none at 3.75 Å. The real crystal's pattern can be another.", "The remaining notes are on the crystal's structure and ground state.", "r²SCAN can choose the wrong magnetic order, or give one to a crystal that really has none."], "caution": "The crystal's structure or ground state is in some doubt; see the notes after the results.", "values": {"is_altermagnet": false, "largest_spin_moment_within_a_sphere_μB": 0.44, "best_other_order_less_best_altermagnet_meV_per_magnetic_atom": -21}, "structure": {"cell": {"a": 6.542, "b": 8.58, "c": 11.707}, "sites": [["Nb", "8f", 0, 0.2038, 0.0584], ["P", "8f", 0, 0.1061, 0.3513], ["O", "4a", 0, 0, 0], ["O", "8f", 0, 0.0643, 0.6218], ["O", "8f", 0, 0.1346, 0.2245], ["O", "16g", 0.1765, 0.1962, 0.4135]], "relaxed_in": "r²SCAN", "starting_structure": "a calculated one from the Materials Project"}, "ground_state": {"method": "r²SCAN", "program": "dft", "energy_above_hull_meV_per_atom": 73, "magnetic_order": "antiferromagnetic"}, "notes_on_the_results": {"notes": ["It isn't an altermagnet, since a translation takes one spin's atoms to the other's, which makes the two spins' bands the same at every k-point. Of the orders that were searched, the best altermagnet lies 21 meV per Nb higher. That compares the best order of each sort on the structure and k-points of the search's rougher runs, and so leaves out what each gains by relaxing.", "The remaining notes are on the crystal's structure and ground state.", "Without a U, the gap in r²SCAN of a compound with moments on an open d shell can be several times too narrow."]}}